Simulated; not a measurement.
{"formula": "SrLa2Se4", "space_group": "I-42d", "property": "Raman spectrum", "method": {"name": "harmonic modes at Γ, from force constants by displacements in r²SCAN+rVV10, and Born charges and Raman tensors by perturbation theory in r²SCAN, with Placzek's formula for a powder's areas at 532 nm and 300 K, off resonance", "program": "The DFT code, with our own scripts for the modes, their symmetries and their areas", "known_error": "In our tests on 40 insulators, half of 110 measured Raman lines were met within 1.4%, and nine in ten within 7%; the line of largest area was the one that is measured strongest in 8 of 10 crystals (whose spectra we took from memory), and no efficiency was set against a measured one."}, "notes": ["Strongest means of largest area. Widths aren't calculated, and a narrow line may stand taller.", "Only a few kinds of bond are examined in naming a mode's motion, so it may also stretch others.", "Stability away from Γ wasn't calculated.", "The remaining notes are on the crystal's structure and ground state.", "The gap in r²SCAN+rVV10 is typically 20 to 30% too narrow, by our tests."], "caution": "Some of these results are doubtful; see the notes after them.", "structure": {"cell": {"a": 9.128, "c": 9.099}, "sites": [["Sr", "4a", 0, 0, 0], ["La", "8d", 0.3712, 0.25, 0.125], ["Se", "16e", 0.0751, 0.1743, 0.3056]], "relaxed_in": "r²SCAN+rVV10", "starting_structure": "a calculated one from the Materials Project"}, "values": {"lines_allowed_by_symmetry": 24, "strongest_line_cm-1": 113, "strongest_line_percent_of_area": 39, "strongest_line_efficiency_1e-9_per_cm_per_sr": 720, "total_efficiency_1e-9_per_cm_per_sr": 1900, "lines": [{"frequency_cm-1": 76, "symmetry": "A1", "area_percent_of_strongest": "<1", "kinetic_energy_and_motion": "La 99%"}, {"frequency_cm-1": 78, "symmetry": "E", "area_percent_of_strongest": 10, "kinetic_energy_and_motion": "La 49%, Se 30%, Sr 21%"}, {"frequency_cm-1": 81, "symmetry": "B2", "area_percent_of_strongest": 2, "kinetic_energy_and_motion": "La 62%, Se 21%, Sr 17%"}, {"frequency_cm-1": 85, "symmetry": "B1", "area_percent_of_strongest": 14, "kinetic_energy_and_motion": "La 49%, Sr 49%; stretches Sr–Se and La–Se"}, {"frequency_cm-1": 86, "symmetry": "E", "area_percent_of_strongest": 5, "kinetic_energy_and_motion": "Se 57%, La 24%, Sr 19%"}, {"frequency_cm-1": 101, "symmetry": "B2", "area_percent_of_strongest": 3, "kinetic_energy_and_motion": "Se 75%, Sr 22%"}, {"frequency_cm-1": 102, "symmetry": "E", "area_percent_of_strongest": 1, "kinetic_energy_and_motion": "Se 66%, La 32%"}, {"frequency_cm-1": 108, "symmetry": "E", "area_percent_of_strongest": 3, "kinetic_energy_and_motion": "Se 60%, La 23%, Sr 17%"}, {"frequency_cm-1": 108, "symmetry": "B1", "area_percent_of_strongest": 4, "kinetic_energy_and_motion": "La 48%, Sr 45%"}, {"frequency_cm-1": 113, "symmetry": "A1", "area_percent_of_strongest": 100, "kinetic_energy_and_motion": "Se 100%"}, {"frequency_cm-1": 124, "symmetry": "E", "area_percent_of_strongest": "<1", "kinetic_energy_and_motion": "Se 56%, La 38%; stretches La–Se"}, {"frequency_cm-1": 125, "symmetry": "B2", "area_percent_of_strongest": "<1", "kinetic_energy_and_motion": "Se 47%, Sr 38%; stretches Sr–Se"}, {"frequency_cm-1": 135, "symmetry": "E", "area_percent_of_strongest": 7, "kinetic_energy_and_motion": "Se 45%, Sr 27%, La 27%"}, {"frequency_cm-1": 140, "symmetry": "B2", "area_percent_of_strongest": 8, "kinetic_energy_and_motion": "Se 79%, La 17%; stretches La–Se"}, {"frequency_cm-1": 144, "symmetry": "E", "area_percent_of_strongest": 27, "kinetic_energy_and_motion": "Se 89%"}, {"frequency_cm-1": 148, "symmetry": "B1", "area_percent_of_strongest": "<1", "kinetic_energy_and_motion": "Se 98%"}, {"frequency_cm-1": 152, "symmetry": "B1", "area_percent_of_strongest": "<1", "kinetic_energy_and_motion": "Se 96%; stretches La–Se"}, {"frequency_cm-1": 152, "symmetry": "B2", "area_percent_of_strongest": 3, "kinetic_energy_and_motion": "La 62%, Se 31%; stretches La–Se"}, {"frequency_cm-1": 153, "symmetry": "E", "area_percent_of_strongest": 6, "kinetic_energy_and_motion": "Sr 60%, Se 25%, La 15%; stretches Sr–Se"}, {"frequency_cm-1": 156, "symmetry": "E", "area_percent_of_strongest": 2, "kinetic_energy_and_motion": "La 40%, Se 33%, Sr 27%; stretches Sr–Se and La–Se"}, {"frequency_cm-1": 158, "symmetry": "A1", "area_percent_of_strongest": 36, "kinetic_energy_and_motion": "Se 100%"}, {"frequency_cm-1": 165, "symmetry": "A1", "area_percent_of_strongest": 12, "kinetic_energy_and_motion": "Se 99%"}, {"frequency_cm-1": 172, "symmetry": "E", "area_percent_of_strongest": 4, "kinetic_energy_and_motion": "Se 93%; stretches La–Se"}, {"frequency_cm-1": 175, "symmetry": "B1", "area_percent_of_strongest": 7, "kinetic_energy_and_motion": "Se 98%"}], "optical_modes_by_where_symmetry_allows_them": {"Raman": "4A1 + 5B1", "Raman and infrared": "5B2 + 10E", "neither Raman nor infrared": "5A2"}, "mean_electronic_permittivity": 7.43}, "ground_state": {"method": "r²SCAN+rVV10", "program": "dft", "energy_above_hull_meV_per_atom": 0, "magnetic_order": "none"}, "notes_on_the_results": {"notes": ["In the vibration at 113 cm⁻¹, with the largest move of an atom taken as 0.1 Å, the first-order changes of length include −0.06 to +0.07 Å for La–Se (3.03 to 3.26 Å long, and changing most at 3.26) and −0.06 to +0.06 Å for Sr–Se (3.09 to 3.28 Å long).", "With a least direct gap of only 2.25 eV in r²SCAN+rVV10, the Raman strengths are rough, and in our test a gap of 1.2 eV gave ZnO the wrong strongest line. They grow fast as a gap narrows, so any error in the gap shows in them, and a laser of 2.33 eV that is near the real gap, or above it, gives other strengths, by resonance.", "Polar modes are given at their transverse frequencies, with only the Raman area that is scattered within about 15 cm⁻¹ of those. Their longitudinal and oblique waves scatter at other frequencies, up to 210 cm⁻¹, and are left out of the lines, the total and the shares.", "The remaining notes are on the crystal's structure and ground state.", "Learned potentials relaxed some other structures of this formula and put them higher, and DFT didn't calculate them, so one may still be lower."]}, "run_times": {"this_property": ["r²SCAN+rVV10 finite-difference Γ-point phonons with their ground state (14 atoms, 45 k-points): 99 s on 16 vCPUs (AMD EPYC).", "r²SCAN DFPT permittivity and Born charges with their ground state (14 atoms, 45 k-points, further k-points of its own for the field's response): 33 s on 16 vCPUs (Intel Xeon).", "r²SCAN DFPT Raman tensors and χ⁽²⁾ with their ground state (14 atoms, 3×3×3 k-mesh, further k-points of its own for the field's response): 7.3 min on 16 vCPUs (AMD EPYC).", "Together these used 2.5 vCPU-hours."]}}